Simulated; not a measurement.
{"formula": "NaLiNi2F6", "space_group": "R3", "property": "relaxed structure and formation energy", "method": {"name": "r²SCAN+U (U = 2.4 eV on Ni)", "program": "dft", "known_error": "On oxides and halides with a U in our tests, it missed measured formation enthalpies by 0.03 eV per atom and volumes by 1% on average. Its competing phases and elements may have used any of our builds. Put on one zero, their energies agreed within 0.13 meV per atom in nine of ten, but about one magnetic run in fifty ended in another state."}, "notes": ["A learned potential took the relaxation's first steps, and DFT finished it. No distortion of lower symmetry was looked for, except any that an order of spins or orbitals brings, so the crystal may be unstable against one.", "The hull is built from a list of measured and predicted phases of these elements, in the same method. Most of those were relaxed by a learned potential and then loosely by DFT, which in a few left the potential's cell as it was.", "The energies of the metals with a U, and of O₂, F₂ and Cl₂, each have a shift that is fitted to measured formation enthalpies.", "In our tests on fluorides of Cr and Co, the method favoured the metal's higher valence by about 0.2 eV per metal atom, which bears on the energy above the hull.", "A label such as Ni1 counts that element's sites, in the structure's order.", "The formation energy is relative to bcc Na, bcc Li, Ni's fitted energy and F₂'s fitted energy.", "Our list of phases has no other structure of this formula, so none was compared.", "In our tests on five chlorides and bromides, the gap in r²SCAN with a U was up to 1.5 eV too narrow. We have tested no fluoride, whose gap may be several eV too narrow.", "r²SCAN+U can choose the wrong magnetic order, or give one to a crystal that really has none."], "structure": {"cell": {"a": 5.233, "c": 13.82}, "sites": [["Na", "3a", 0, 0, 0], ["Li", "3a", 0, 0, 0.487], ["Ni", "3a", 0, 0, 0.2837], ["Ni", "3a", 0, 0, 0.788], ["F", "9b", 0.0078, 0.3658, 0.5407], ["F", "9b", 0.0184, 0.6136, 0.0456]], "relaxed_in": "r²SCAN+U (U = 2.4 eV on Ni)", "before_relaxation": {"source": "a calculated one from the Alexandria database", "space_group": "R3", "cell": {"a": 5.304, "c": 13.97}, "sites": [["Na", "3a", 0, 0, 0], ["Li", "3a", 0, 0, 0.4855], ["Ni", "3a", 0, 0, 0.2815], ["Ni", "3a", 0, 0, 0.7859], ["F", "9b", 0.0079, 0.3666, 0.5392], ["F", "9b", 0.019, 0.6138, 0.0443]]}}, "values": {"formation_energy_eV_per_atom": -2.606, "energy_above_hull_meV_per_atom": 28, "band_gap_eV": 5.13, "gap_is_direct": false, "least_direct_gap_eV": 5.16, "density_g_per_cm3": 3.97, "volume_Å3_per_atom": 10.92, "magnetic_order": "ferrimagnetic", "kind_of_order_is_decided_in_this_method": true, "net_moment_μB_per_formula_unit": 0.0, "dimensions_of_bonding": 3, "is_polar": true, "nearest_neighbours_Å": {"Ni–F": 1.98, "Li–F": 2.03, "Na–F": 2.17}, "neighbours": {"Na": "6 F (3 at 2.17 and 3 at 2.39 Å) [NaF₆ octahedron, uneven bonds, angles 73 to 112°]", "Li": "6 F (3 at 2.03 and 3 at 2.14 Å) [LiF₆ octahedron, angles 77 to 107°]", "Ni1": "6 F (3 at 2.01 and 3 at 2.02 Å) [NiF₆ octahedron, angles 82 to 95°]", "Ni2": "6 F (3 at 1.98 and 3 at 2.03 Å) [NiF₆ octahedron, angles 84 to 95°]", "F1": "2 Ni at 2.01 and 2.03 Å, 1 Li at 2.03 Å and 1 Na at 2.39 Å", "F2": "2 Ni at 1.98 and 2.02 Å, 1 Li at 2.14 Å and 1 Na at 2.17 Å"}, "shortest_distances_of_other_pairs_Å": {"Li–Ni": 2.81, "Na–Ni": 2.93, "Na–Li": 3.69, "Ni–Ni": 3.76}, "lowest_mixture_of_other_formulas": [{"formula": "NaNiF3", "space_group": "Pnma", "share_of_atoms": 0.5, "formation_energy_eV_per_atom": -2.61, "structure_is_from": "the Materials Project"}, {"formula": "NiF2", "space_group": "P4_2/mnm", "share_of_atoms": 0.3, "formation_energy_eV_per_atom": -2.309, "structure_is_from": "the Materials Project"}, {"formula": "LiF", "space_group": "Fm-3m", "share_of_atoms": 0.2, "formation_energy_eV_per_atom": -3.182, "structure_is_from": "the Materials Project"}], "energy_above_that_mixture_meV_per_atom": 28}, "notes_on_the_results": {"notes": ["Through its 6 F, Na shares a face with 1 Ni, edges with 3 Ni, and corners with 6 Li and 3 Ni. Through its 6 F, Li shares a face with 1 Ni, edges with 3 Ni, and corners with 6 Na and 3 Ni. Through its 6 F, Ni1 shares a face with 1 Li, edges with 3 Na, and corners with 3 Li and 6 Ni (Ni–F–Ni 138 to 147°). Through its 6 F, Ni2 shares a face with 1 Na, edges with 3 Li, and corners with 3 Na and 6 Ni (Ni–F–Ni 138 to 147°).", "Its opposed Ni moments are equal, as in an antiferromagnet, and it counts as ferrimagnetic only because no symmetry relates their sites.", "Occupations of the d shells' natural orbitals, out of 1 for each spin, with U = 2.4 eV on Ni: Ni1, majority 1.00 × 5 and minority 1.00 × 3, 0.10 × 2; Ni2, majority 1.00 × 5 and minority 1.00 × 3, 0.10 × 2.", "The band gap runs from the top of the valence bands at the zone-boundary point k = (0, 0.5, 1) in the spin of the positive moments to the bottom of the conduction bands at the zone-boundary point k = (0, 0.5, 1) in the other. The least direct gap within one spin lies at the zone-boundary point k = (0, 0.5, 1). Here k is in the reciprocal axes of the conventional cell."]}, "run_times": {"relaxation_and_ground_state": ["The learned potential PET-OMat, first guess at the structure, which DFT may not use (10 atoms): 9 s on 4 vCPUs (AMD EPYC).", "r²SCAN+U single point, 10 runs: from 8 s (10 atoms, 98 k-points, light settings) to 21 s (10 atoms, 7×7×7 k-mesh, spin-polarised) on 4 vCPUs (Intel Xeon), summing to 2.0 min.", "r²SCAN+U single point, 4 runs (20 atoms, spin-polarised, light settings): from 8 s (54 k-points) to 19 s (64 k-points) on 16 vCPUs (Intel Xeon), summing to 44 s.", "r²SCAN+U relaxation, 2 runs (10 atoms, 98 k-points, spin-polarised, 5 steps): 9 to 17 s each on 16 vCPUs.", "r²SCAN+U single point with band energies, 2 runs (10 atoms, 7×7×7 k-mesh, spin-polarised): 6 s (bands at 14 k-points) and 14 s (bands at 92 k-points) on 16 vCPUs.", "Together these used 33 vCPU-minutes."]}}